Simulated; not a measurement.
{"formula": "Rb2BaCdSb2", "space_group": "Pmc2_1", "property": "refractive index and optical absorption", "method": {"name": "r²SCAN+rVV10 by independent particles, moved to HSE06's gap, without excitons, local fields, phonons or spin–orbit coupling", "program": "dft", "known_error": "In our tests on 54 crystals with direct gaps over 1.2 eV, it missed the refractive index measured below the gap by 3% on average, while Abbe numbers were about a quarter too high, and absorption near the edge was often only half the measured."}, "notes": ["If p, d or f levels of Sb form a band edge, spin–orbit coupling mixes them, which can shrink the spread between polarisations.", "The remaining notes are on the crystal's structure and ground state.", "Without spin–orbit coupling, a narrow gap in r²SCAN+rVV10 of a compound of Sb, Te, Hg or Tl can be too wide as well as too narrow.", "With spin–orbit coupling a gap in r²SCAN+rVV10 is usually too narrow, so it needn't be nearer the real one than the gap without."], "caution": "Some of these results are doubtful; see the notes after them.", "structure": {"cell": {"a": 5.118, "b": 10.149, "c": 8.528}, "sites": [["Rb", "2a", 0, 0.1588, 0], ["Rb", "2b", 0.5, 0.0755, 0.316], ["Ba", "2a", 0, 0.4544, 0.333], ["Cd", "2b", 0.5, 0.3279, 0.6801], ["Sb", "2a", 0, 0.1917, 0.5943], ["Sb", "2b", 0.5, 0.3926, 0.0448]], "relaxed_in": "r²SCAN+rVV10", "starting_structure": "a calculated one, made by putting other elements into a structure from the Materials Project or the Crystallography Open Database and relaxing it with the learned potential PET-OMat"}, "values": {"refractive_index_at_long_wavelengths": 3.08, "electronic_permittivity": 9.5, "refractive_index_at_589_nm": 3.85, "refractive_index_at_589_nm_by_polarisation": {"along a": 4.22, "along b": 3.52, "along c": 3.77}, "birefringence_at_long_wavelengths": 0.186, "birefringence_at_589_nm": 0.7, "abbe_number": null, "onset_of_direct_absorption_at_1_per_μm_eV": 0.83, "onset_above_band_gap_eV": 0.09, "onset_of_direct_absorption_at_10_per_μm_eV": 1.86, "direct_absorption_at_589_nm_per_μm": 14, "efficiency_of_an_ideal_solar_cell_0.5_μm_thick_by_direct_absorption_percent": 22.1}, "ground_state": {"method": "r²SCAN+rVV10", "program": "dft", "energy_above_hull_meV_per_atom": 0, "magnetic_order": "none"}, "notes_on_the_results": {"notes": ["Every transition is moved up by 0.19 eV, which makes the least direct gap 0.73 eV, as in HSE06. That is also its band gap.", "The transition across r²SCAN+rVV10's least direct gap, at Γ, is allowed: its Kane energy 2|p|²/m is 2.04 eV, as a mean over polarisations (2.5 along a, 0.00 along b and 3.6 along c). That is summed over the 2 transitions within about 0.03 eV of the lowest.", "Some polarisation reaches 1 per μm at 0.77 eV, and at 1.03 eV all of them do, a spread of 0.26 eV. By axis, it is first reached at 0.80 eV along a, 1.03 eV along b and 0.77 eV along c.", "Up to 8 eV, the mean ε₂, smoothed by 0.1 eV, has a peak of 13 at 3.3 eV.", "Light of 589 nm lies above the direct gap, so the index there is the real part of a complex one, which we haven't tested and which can change fast with the wavelength. The mean index rises by 0.0825 from 656 to 486 nm, for an Abbe number of 34.7, which doesn't count, since the crystal absorbs at or near those wavelengths.", "Sunlight (AM1.5G) offers 58.8 mA/cm² above the band gap of 0.73 eV, of which a film 500 nm thick on a mirror, with no reflection at its front, absorbs 53.1. With only the radiative loss of a perfect absorber with that gap, a film's efficiency would be 22.1%.", "Spin–orbit coupling, which is left out, narrows the least direct gap by 0.18 eV, and may move the onsets by as much.", "The onsets share the error of HSE06's gap. In our tests on 27 semiconductors to which it gave under 1 eV, HSE06 missed the measured gap by 0.2 eV on average."]}, "run_times": {"this_property": ["HSE06 single point (12 atoms, 32 k-points): 28 s on 32 vCPUs (Intel Xeon).", "r²SCAN+rVV10 single point with independent-particle optics (12 atoms, 72 k-points, 163 bands, k·p interpolation between the k-points): 3.6 min on 4 vCPUs (Intel Xeon).", "r²SCAN+rVV10 single point with independent-particle optics (12 atoms, 72 k-points, 1 k-point for the optics, 31 empty bands): 1.7 min on 4 vCPUs (Intel Xeon).", "Together these used 36 vCPU-minutes."]}}